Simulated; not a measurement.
{"formula": "Sc4GaSbO", "space_group": "Cmcm", "property": "magnetic ground state among collinear orders", "method": {"name": "r²SCAN", "program": "dft", "known_error": "On metals with no moment on V to Ni or in an f shell in our tests, it told rightly whether a magnet has a net moment or is an antiferromagnet in 4 of 7, gave moments to 7 of 18 that have no magnetic order, and made weak magnets' moments several times too large. Its competing phases and elements may have used any of our builds. Put on one zero, their energies agreed within 0.13 meV per atom in nine of ten, but about one magnetic run in fifty ended in another state."}, "notes": ["The moments are spins alone, and a site's is that within a sphere whose radius is about 0.4 of its atom's shortest bond.", "A label such as Sc1 counts that element's sites, in the structure's order.", "The values with spin–orbit coupling rest on a further run, with no atom moved and the spins started along c. All the others leave it out.", "The polarisation is averaged over about 0.1 eV."], "caution": "Some of these results are doubtful; see the notes after them.", "structure": {"cell": {"a": 5.971, "b": 15.127, "c": 5.979}, "sites": [["Sc", "4c", 0, 0.0741, 0.25], ["Sc", "4c", 0, 0.4133, 0.25], ["Sc", "8d", 0.25, 0.25, 0], ["Ga", "4c", 0, 0.886, 0.25], ["Sb", "4c", 0, 0.6066, 0.25], ["O", "4c", 0, 0.2533, 0.25]], "relaxed_in": "r²SCAN", "starting_structure": "a calculated one from the Alexandria database"}, "values": {"magnetic_order": "ferromagnetic", "kind_of_order_is_decided_in_this_method": true, "net_moment_μB_per_formula_unit": 1.43, "magnetisation_T": 0.12, "site_moments_μB": {"Sc1": 0.26, "Sc2": 0.23, "Sc3": 0.13, "Ga": -0.05}, "spin_polarisation_at_fermi_level_percent": 12, "with_spin_orbit": {"sizes_of_spin_moments_μB": {"Sc": {"from": 0.15, "to": 0.27}}, "net_spin_moment_μB_per_formula_unit": 1.53}, "without_it_on_the_same_k_points": {"sizes_of_spin_moments_μB": {"Sc": {"from": 0.15, "to": 0.27}}, "net_spin_moment_μB_per_formula_unit": 1.53}, "list_of_orders": [{"order": "parallel spins", "energy_meV_per_magnetic_atom": 0}, {"order": "spins opposed in half of the Sc1–Sc1 pairs at 3.74 Å, none of the Sc1–Sc2 pairs at 5.13 Å and none of the bridged Sc1–Sc1 pairs at 5.97 Å", "energy_meV_per_magnetic_atom": 8.9}, {"order": "spins opposed in all of the Sc1–Sc1 pairs at 3.74 Å, all of the Sc1–Sc2 pairs at 5.13 Å and none of the bridged Sc1–Sc1 pairs at 5.97 Å (0.2 μB on only half of the Sc)", "energy_meV_per_magnetic_atom": 9.3}]}, "ground_state": {"method": "r²SCAN", "program": "dft", "energy_above_hull_meV_per_atom": 81}, "notes_on_the_results": {"notes": ["By their coarse meshes of k-points, the list's energies can be several meV off.", "The pairs that O bridges at over 140° are Sc–O–Sc at 4.22 Å (177°) and 5.13 Å (180°). DFT often gives a metal weak moments that the real one lacks, so this one's may not be real.", "This is the lowest state found from 19 collinear starts. The list's distances and energies, per Sc, are from rougher runs with fewer k-points, on the structure relaxed from parallel spins. With the two compared states relaxed and with the full k-points, the best other state of short period (spins opposed in all of the Sc1–Sc1 pairs at 3.74 Å, all of Sc1–Sc2 at 5.13 Å and none of bridged Sc1–Sc1 at 5.97 Å) lies 7.8 meV per Sc higher. An order that turns over less often, as with two layers up and two down, or unevenly, as with one spin in four, lies closer to parallel spins, at +7.4 meV per Sc with the full k-points, but isn't counted as the best other state. The list leaves out further states, from +10.0 up."]}}